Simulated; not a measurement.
{"material": "YSe on SiGe(001)", "family": "metallic compounds on silicon and germanium", "design": {"semiconductor": "SiGe", "face": "(001)", "contact": "YSe"}, "name": "YSe on SiGe(001)", "semiconductor": "SiGe", "semiconductor_face": "(001)", "contact": "YSe", "contact_structure": "relaxed from COD 1538958", "contact_space_group": "Fm-3m", "spin": "none, so any magnetic order is left out", "terminating_element": null, "segregated_element": null, "method": "Periodic cells of alternating semiconductor and contact, each with two interfaces and its own orientation of the contact, which takes the strain. The learned potential PET-MAD chose each cell's endings and arrangement. Our DFT code then relaxed all but the semiconductor's middle in r²SCAN (PAW, 480 eV). A barrier joins r²SCAN's Fermi level to the bulk's HSE06 band edges through the electrostatic potential in that middle, with spin–orbit coupling in the valence edge. It and the interface energy are means of the cell's two interfaces. The interface energy is against the bulk semiconductor and the strained contact, whose strain energy is the learned potential's, at the chemical potentials given, which are in the middle of any range that is left free, and against the pure element for any added atoms. That with no reservoir has each cell at the potentials that favour it least, of those that the two crystals allow. A relaxation has settled once its forces are under 0.12 eV/Å and the next step promises under 0.03 eV, or once they are under 0.35 eV/Å and two steps have gained under 0.03 eV.", "check_against_measurements": {"summary": "This method failed its comparison with measurements on such contacts. Against published barriers of 12 compound contacts on Si and Ge, half of them sputtered nitrides and most with one reading, it was 0.30 eV off (root mean square). The difference between two contacts was 0.36 eV off, which is worse than the 0.26 eV of predicting none, and had the right sign in only 7 of 18 pairs that differ by 0.2 eV or more. Three of the nitrides, including the worst miss, had an amorphous layer at the interface, which the calculation lacks, but it fails without them too. SiGe and interface energies are unchecked. So these values are this method's, and aren't known to be a real contact's.", "properties": {}}, "notes": ["every interface is clean and at 0 K; the search lets the outer 3 to 4 Å of each crystal mix, which for a reactive metal can take up most or all of the contact, as that may be only 11 Å thick", "the search is short and can miss the lowest arrangement, and the barriers have no image lowering or band bending", "the k-mesh is shifted to leave out the zone's centre, so states at a band's very edge aren't sampled; a negative barrier means that the Fermi level lies in the band, and its size is rough", "VASP supplied the band edges' small steps from the k-mesh to the true extrema, and the spin–orbit shift", "SiGe is an ordered crystal, which stands for the alloy with equal parts"], "caution": "Some of these results are doubtful; see the notes after them.", "electron_barrier_eV": 0.58, "hole_barrier_eV": 0.45, "hse06_band_gap_eV": 1.03, "interface_energy_J_per_m2": 0.21, "interface_energy_with_no_reservoir_J_per_m2": 0.27, "values_are": "means over the cells", "cells_without_a_result": 0, "barrier_standard_error_eV": 0.08, "barrier_standard_error_is": "from the 0.14 eV by which such a contact's cells usually scatter", "chemical_potentials_against_the_elements_eV": {"Si": 0.01, "Ge": 0.01, "Y": -2.03, "Se": -2.03}, "cells": [{"contact_face": "(100)", "contact_strains_percent": [-3.7, -3.7], "area_angstrom2": 61.5, "formula": "Ge40Se20Si36Y20", "electron_barrier_eV": 0.59, "hole_barrier_eV": 0.44, "interface_energy_J_per_m2": -0.08, "k_mesh": [4, 4, 1], "largest_force_eV_per_angstrom": 0.028, "relaxation_settled": true, "thickest_mixed_layer_angstrom": 0.0, "contact_atoms": 40, "contact_atoms_over_3.6_angstrom_from_the_semiconductors": 32, "structure_from_the_learned_potential": {"lattice_angstrom": [[7.841, 0.0, 0.0], [0.0, 7.841, 0.0], [0.002, -3.936, 43.031]], "species": ["Se", "Se", "Se", "Se", "Y", "Y", "Y", "Y", "Se", "Se", "Se", "Se", "Y", "Y", "Y", "Y", "Ge", "Ge", "Ge", "Ge", "Si", "Si", "Si", "Si", "Ge", "Ge", "Ge", "Ge", "Si", "Si", "Si", "Si", "Ge", "Ge", "Ge", "Ge", "Si", "Si", "Si", "Si", "Ge", "Ge", "Ge", "Ge", "Si", "Si", "Si", "Si", "Ge", "Ge", "Ge", "Ge", "Si", "Si", "Si", "Si", "Ge", "Ge", "Ge", "Ge", "Si", "Si", "Si", "Si", "Ge", "Ge", "Ge", "Ge", "Si", "Si", "Si", "Si", "Ge", "Ge", "Ge", "Ge", "Si", "Si", "Si", "Si", "Ge", "Ge", "Ge", "Ge", "Si", "Si", "Si", "Si", "Ge", "Ge", "Ge", "Ge", "Y", "Y", "Y", "Y", "Se", "Se", "Se", "Se", "Y", "Y", "Y", "Y", "Se", "Se", "Se", "Se", "Y", "Y", "Y", "Y", "Se", "Se", "Se", "Se"], "cartesian_positions_angstrom": [[5.881, 5.895, -19.287], [1.961, 5.894, -19.307], [1.96, 1.974, -19.295], [5.881, 1.974, -19.276], [7.84, 3.938, -19.278], [7.84, 7.849, -19.278], [3.923, 7.849, -19.278], [3.922, 3.938, -19.276], [7.845, 3.898, -16.464], [7.843, 0.045, -16.466], [3.919, 0.045, -16.465], [3.92, 3.898, -16.464], [5.882, 1.973, -15.639], [1.962, 1.973, -15.632], [7.839, 5.895, -14.358], [3.918, 5.896, -14.357], [1.958, 0.135, -13.247], [5.881, 3.81, -13.25], [5.879, 0.138, -13.249], [1.96, 3.812, -13.248], [3.92, 0.027, -11.831], [3.922, 3.912, -11.833], [7.841, 3.912, -11.833], [7.84, 0.027, -11.831], [3.925, 5.889, -10.427], [7.844, 5.889, -10.426], [3.921, 1.97, -10.41], [7.842, 1.97, -10.409], [1.963, 5.885, -9.036], [5.883, 5.886, -9.035], [1.961, 1.967, -9.026], [5.881, 1.966, -9.026], [1.961, 7.842, -7.636], [5.882, 7.842, -7.636], [5.882, 3.928, -7.634], [1.96, 3.928, -7.634], [3.921, 3.922, -6.243], [3.921, 0.001, -6.244], [-0.0, 3.922, -6.243], [0.0, 0.0, -6.243], [3.921, 5.881, -4.852], [3.921, 1.96, -4.852], [0.0, 5.881, -4.852], [0.0, 1.96, -4.852], [5.881, 1.96, -3.465], [5.881, 5.881, -3.465], [1.96, 1.96, -3.465], [1.96, 5.881, -3.465], [5.881, 3.921, -2.079], [5.881, 0.0, -2.079], [1.96, 3.921, -2.079], [1.96, 0.0, -2.079], [0.0, 0.0, -0.693], [0.0, 3.921, -0.693], [3.921, 0.0, -0.693], [3.921, 3.921, -0.693], [0.0, 1.96, 0.693], [0.0, 5.881, 0.693], [3.921, 1.96, 0.693], [3.921, 5.881, 0.693], [1.96, 5.881, 2.079], [1.96, 1.96, 2.079], [5.881, 5.881, 2.079], [5.881, 1.96, 2.079], [1.96, 0.0, 3.465], [1.96, 3.921, 3.465], [5.881, 0.0, 3.465], [5.881, 3.921, 3.465], [3.921, 3.921, 4.852], [3.921, 0.0, 4.852], [7.841, 3.921, 4.852], [7.841, 0.0, 4.852], [3.923, 5.88, 6.244], [3.923, 1.959, 6.244], [7.838, 5.88, 6.244], [7.838, 1.959, 6.244], [1.96, 5.876, 7.633], [1.96, 1.955, 7.633], [5.88, 5.877, 7.644], [5.88, 1.956, 7.644], [1.959, 7.835, 9.016], [1.959, 3.914, 9.016], [5.88, 7.837, 9.036], [5.88, 3.915, 9.036], [0.018, 3.914, 10.438], [0.018, 7.835, 10.438], [3.9, 7.834, 10.439], [3.9, 3.912, 10.44], [0.134, 1.953, 11.855], [0.131, 5.873, 11.853], [3.785, 5.872, 11.854], [3.783, 1.952, 11.857], [5.874, 7.83, 12.957], [5.875, 3.91, 12.957], [1.954, 5.88, 14.25], [1.954, 1.959, 14.258], [0.025, 7.838, 15.068], [0.025, 3.922, 15.068], [3.882, 3.918, 15.07], [3.882, 7.835, 15.07], [7.832, 7.838, 17.884], [7.832, 3.914, 17.884], [3.923, 3.914, 17.886], [3.923, 7.837, 17.886], [1.957, 5.877, 17.897], [1.957, 1.956, 17.878], [5.877, 5.876, 17.907], [5.877, 1.956, 17.887], [5.881, 5.876, 20.832], [5.88, 1.954, 20.815], [1.96, 5.876, 20.814], [1.96, 1.955, 20.797], [3.919, 7.836, 20.821], [3.918, 3.917, 20.821], [7.841, 7.836, 20.82], [7.841, 3.917, 20.82]]}, "structure_relaxed_in_r2scan": {"lattice_angstrom": [[7.841, 0.0, 0.0], [0.0, 7.841, 0.0], [-0.001, -3.936, 43.058]], "species": ["Se", "Se", "Se", "Se", "Y", "Y", "Y", "Y", "Se", "Se", "Se", "Se", "Y", "Y", "Y", "Y", "Ge", "Ge", "Ge", "Ge", "Si", "Si", "Si", "Si", "Ge", "Ge", "Ge", "Ge", "Si", "Si", "Si", "Si", "Ge", "Ge", "Ge", "Ge", "Si", "Si", "Si", "Si", "Ge", "Ge", "Ge", "Ge", "Si", "Si", "Si", "Si", "Ge", "Ge", "Ge", "Ge", "Si", "Si", "Si", "Si", "Ge", "Ge", "Ge", "Ge", "Si", "Si", "Si", "Si", "Ge", "Ge", "Ge", "Ge", "Si", "Si", "Si", "Si", "Ge", "Ge", "Ge", "Ge", "Si", "Si", "Si", "Si", "Ge", "Ge", "Ge", "Ge", "Si", "Si", "Si", "Si", "Ge", "Ge", "Ge", "Ge", "Y", "Y", "Y", "Y", "Se", "Se", "Se", "Se", "Y", "Y", "Y", "Y", "Se", "Se", "Se", "Se", "Y", "Y", "Y", "Y", "Se", "Se", "Se", "Se"], "cartesian_positions_angstrom": [[5.879, 5.891, -19.318], [1.958, 5.891, -19.322], [1.958, 1.97, -19.316], [5.879, 1.97, -19.312], [7.839, 3.937, -19.27], [7.839, 7.844, -19.27], [3.92, 7.844, -19.27], [3.92, 3.937, -19.27], [7.84, 3.884, -16.46], [7.84, 0.053, -16.46], [3.919, 0.053, -16.46], [3.919, 3.884, -16.46], [5.88, 1.968, -15.594], [1.959, 1.968, -15.593], [7.84, 5.889, -14.386], [3.918, 5.889, -14.386], [1.958, 0.094, -13.246], [5.88, 3.84, -13.247], [5.879, 0.094, -13.247], [1.959, 3.841, -13.247], [3.919, 0.0, -11.827], [3.919, 3.929, -11.827], [7.84, 3.929, -11.827], [7.839, 0.0, -11.827], [3.919, 5.885, -10.409], [7.84, 5.885, -10.409], [3.92, 1.965, -10.424], [7.84, 1.965, -10.424], [1.959, 5.884, -9.028], [5.88, 5.884, -9.028], [1.959, 1.963, -9.033], [5.88, 1.963, -9.033], [1.96, 7.842, -7.639], [5.88, 7.842, -7.638], [5.88, 3.924, -7.639], [1.96, 3.924, -7.639], [3.92, 3.92, -6.245], [3.92, 0.002, -6.245], [-0.0, 3.92, -6.245], [-0.0, 0.002, -6.245], [3.921, 5.881, -4.852], [3.921, 1.96, -4.852], [0.0, 5.881, -4.852], [0.0, 1.96, -4.852], [5.881, 1.96, -3.465], [5.881, 5.881, -3.465], [1.96, 1.96, -3.465], [1.96, 5.881, -3.465], [5.881, 3.921, -2.079], [5.881, 0.0, -2.079], [1.96, 3.921, -2.079], [1.96, 0.0, -2.079], [0.0, 0.0, -0.693], [0.0, 3.921, -0.693], [3.921, 0.0, -0.693], [3.921, 3.921, -0.693], [0.0, 1.96, 0.693], [0.0, 5.881, 0.693], [3.921, 1.96, 0.693], [3.921, 5.881, 0.693], [1.96, 5.881, 2.079], [1.96, 1.96, 2.079], [5.881, 5.881, 2.079], [5.881, 1.96, 2.079], [1.96, 0.0, 3.465], [1.96, 3.921, 3.465], [5.881, 0.0, 3.465], [5.881, 3.921, 3.465], [3.921, 3.921, 4.852], [3.921, 0.0, 4.852], [7.841, 3.921, 4.852], [7.841, 0.0, 4.852], [3.921, 5.88, 6.245], [3.921, 1.96, 6.245], [7.84, 5.88, 6.245], [7.84, 1.96, 6.245], [1.959, 5.878, 7.639], [1.959, 1.958, 7.639], [5.88, 5.879, 7.634], [5.88, 1.958, 7.633], [1.959, 7.838, 9.031], [1.959, 3.917, 9.031], [5.88, 7.839, 9.015], [5.88, 3.918, 9.015], [-0.006, 3.917, 10.433], [-0.006, 7.838, 10.433], [3.924, 7.837, 10.433], [3.924, 3.916, 10.433], [0.082, 1.956, 11.852], [0.082, 5.876, 11.852], [3.836, 5.876, 11.852], [3.836, 1.956, 11.852], [5.88, 7.835, 12.994], [5.88, 3.916, 12.994], [1.958, 5.877, 14.196], [1.958, 1.956, 14.197], [0.043, 7.837, 15.065], [0.043, 3.917, 15.065], [3.872, 3.917, 15.064], [3.872, 7.837, 15.064], [7.832, 7.837, 17.877], [7.832, 3.915, 17.877], [3.926, 3.915, 17.876], [3.926, 7.837, 17.876], [1.958, 5.876, 17.915], [1.958, 1.956, 17.91], [5.879, 5.876, 17.919], [5.879, 1.956, 17.915], [5.879, 5.876, 20.823], [5.879, 1.955, 20.826], [1.958, 5.876, 20.827], [1.958, 1.955, 20.831], [3.919, 7.836, 20.831], [3.919, 3.915, 20.831], [7.839, 7.836, 20.831], [7.839, 3.915, 20.831]]}}, {"contact_face": "(100)", "contact_strains_percent": [-3.7, -3.7], "area_angstrom2": 76.9, "formula": "Ge45Se25Si40Y25", "electron_barrier_eV": 0.69, "hole_barrier_eV": 0.34, "interface_energy_J_per_m2": 0.14, "k_mesh": [4, 4, 1], "largest_force_eV_per_angstrom": 0.069, "relaxation_settled": true, "thickest_mixed_layer_angstrom": 0.0, "contact_atoms": 50, "contact_atoms_over_3.6_angstrom_from_the_semiconductors": 36, "structure_from_the_learned_potential": {"lattice_angstrom": [[3.921, 7.841, 0.0], [-7.841, 3.921, 0.0], [-0.317, 3.623, 40.06]], "species": ["Y", "Y", "Se", "Se", "Y", "Se", "Se", "Y", "Y", "Se", "Se", "Se", "Se", "Se", "Y", "Se", "Y", "Y", "Y", "Y", "Ge", "Ge", "Ge", "Ge", "Ge", "Si", "Si", "Si", "Si", "Si", "Ge", "Ge", "Ge", "Ge", "Ge", "Si", "Si", "Si", "Si", "Si", "Ge", "Ge", "Ge", "Ge", "Ge", "Si", "Si", "Si", "Si", "Si", "Ge", "Ge", "Ge", "Ge", "Ge", "Si", "Si", "Si", "Si", "Si", "Ge", "Ge", "Ge", "Ge", "Ge", "Si", "Si", "Si", "Si", "Si", "Ge", "Ge", "Ge", "Ge", "Ge", "Si", "Si", "Si", "Si", "Si", "Ge", "Ge", "Ge", "Ge", "Ge", "Si", "Si", "Si", "Si", "Si", "Ge", "Ge", "Ge", "Ge", "Ge", "Si", "Si", "Si", "Si", "Si", "Ge", "Ge", "Ge", "Ge", "Ge", "Y", "Y", "Y", "Y", "Y", "Se", "Se", "Se", "Se", "Se", "Se", "Se", "Y", "Y", "Se", "Y", "Se", "Se", "Y", "Y", "Y", "Y", "Y", "Y", "Y", "Se", "Se", "Se", "Se", "Se"], "cartesian_positions_angstrom": [[3.534, 7.34, -16.542], [-5.075, 5.78, -16.515], [-4.686, 8.522, -16.381], [-5.487, 3.048, -16.464], [0.421, 5.014, -16.473], [-2.324, 5.416, -16.327], [0.006, 2.258, -16.37], [-2.748, 2.679, -16.463], [-1.953, 8.156, -16.478], [0.789, 7.77, -16.256], [3.541, 7.242, -13.67], [-5.036, 5.745, -13.646], [0.543, 4.977, -13.539], [-2.77, 2.81, -13.515], [0.017, 2.182, -13.421], [-1.972, 8.24, -13.492], [0.757, 7.857, -12.822], [-2.192, 5.502, -12.494], [-4.603, 8.428, -12.469], [-5.518, 3.258, -12.046], [0.044, 1.321, -10.518], [-4.007, 5.893, -10.492], [-0.081, 6.58, -10.365], [-3.88, 10.351, -10.318], [-0.023, 9.254, -10.302], [-1.901, 1.833, -9.1], [-5.914, 5.819, -9.093], [1.92, 5.999, -9.059], [-2.035, 5.944, -9.066], [-1.964, 9.814, -8.924], [-1.904, 3.894, -7.752], [1.91, 3.929, -7.742], [-2.052, 7.83, -7.577], [-5.793, 3.95, -7.573], [1.97, 7.856, -7.544], [-0.036, 7.844, -6.233], [-3.83, 3.922, -6.252], [-4.011, 7.843, -6.245], [0.043, -0.003, -6.224], [-0.001, 3.924, -6.281], [-3.921, 1.96, -4.852], [-3.921, 5.881, -4.852], [-3.921, 9.802, -4.852], [0.0, 1.96, -4.852], [0.0, 5.881, -4.852], [1.96, 5.881, -3.465], [-1.96, 1.96, -3.465], [-1.96, 5.881, -3.465], [-1.96, 9.802, -3.465], [-5.881, 5.881, -3.465], [1.96, 7.841, -2.079], [-1.96, 3.921, -2.079], [-1.96, 7.841, -2.079], [-5.881, 3.921, -2.079], [1.96, 3.921, -2.079], [-3.921, 7.841, -0.693], [0.0, 0.0, -0.693], [0.0, 3.921, -0.693], [0.0, 7.841, -0.693], [-3.921, 3.921, -0.693], [-3.921, 9.802, 0.693], [0.0, 1.96, 0.693], [0.0, 5.881, 0.693], [-3.921, 1.96, 0.693], [-3.921, 5.881, 0.693], [-1.96, 5.881, 2.079], [-1.96, 9.802, 2.079], [-5.881, 5.881, 2.079], [1.96, 5.881, 2.079], [-1.96, 1.96, 2.079], [-1.96, 7.841, 3.465], [-5.881, 3.921, 3.465], [1.96, 3.921, 3.465], [1.96, 7.841, 3.465], [-1.96, 3.921, 3.465], [0.0, 3.921, 4.852], [0.0, 7.841, 4.852], [-3.921, 3.921, 4.852], [-3.921, 7.841, 4.852], [0.0, 0.0, 4.852], [-0.018, 5.885, 6.25], [-3.916, 1.962, 6.247], [-3.91, 5.873, 6.252], [-3.912, 9.794, 6.232], [-0.005, 1.964, 6.241], [1.963, 5.918, 7.602], [-5.883, 5.843, 7.622], [-1.96, 9.708, 7.637], [-1.959, 2.051, 7.648], [-1.966, 5.873, 7.688], [1.949, 3.929, 8.934], [1.935, 7.92, 8.957], [-5.872, 3.826, 8.969], [-1.964, 7.79, 9.138], [-1.931, 3.967, 9.158], [3.907, 7.83, 10.312], [-4.034, 7.798, 10.449], [-3.986, 3.838, 10.461], [0.069, 7.799, 10.481], [0.134, 3.97, 10.496], [0.554, 1.926, 11.696], [-4.466, 9.836, 11.709], [-4.612, 5.798, 11.762], [-0.009, 9.7, 11.885], [0.641, 5.918, 11.908], [2.618, 8.199, 13.442], [-2.548, 9.1, 13.865], [-3.545, 3.69, 13.866], [-5.903, 6.625, 14.223], [-0.225, 5.892, 14.813], [-6.273, 3.891, 14.889], [-0.864, 3.103, 14.9], [-3.022, 6.409, 14.962], [0.126, 8.682, 15.056], [2.558, 5.489, 15.047], [-5.805, 6.656, 17.636], [-0.302, 5.875, 17.764], [-6.197, 3.916, 17.878], [-0.718, 3.118, 17.841], [-3.456, 3.543, 17.81], [-3.054, 6.289, 17.911], [2.83, 8.222, 17.786], [-2.639, 9.024, 17.812], [0.1, 8.631, 17.936], [2.46, 5.481, 17.909], [-3.439, 3.531, 20.788], [-5.792, 6.668, 20.63], [-0.304, 5.884, 20.721], [-2.656, 9.019, 20.764], [2.834, 8.239, 20.734], [-3.05, 6.275, 20.751], [2.44, 5.492, 20.726], [0.087, 8.63, 20.765], [-6.183, 3.926, 20.732], [-0.697, 3.142, 20.683]]}, "structure_relaxed_in_r2scan": {"lattice_angstrom": [[3.921, 7.841, 0.0], [-7.841, 3.921, 0.0], [-0.317, 3.623, 40.112]], "species": ["Y", "Y", "Se", "Se", "Y", "Se", "Se", "Y", "Y", "Se", "Se", "Se", "Se", "Se", "Y", "Se", "Y", "Y", "Y", "Y", "Ge", "Ge", "Ge", "Ge", "Ge", "Si", "Si", "Si", "Si", "Si", "Ge", "Ge", "Ge", "Ge", "Ge", "Si", "Si", "Si", "Si", "Si", "Ge", "Ge", "Ge", "Ge", "Ge", "Si", "Si", "Si", "Si", "Si", "Ge", "Ge", "Ge", "Ge", "Ge", "Si", "Si", "Si", "Si", "Si", "Ge", "Ge", "Ge", "Ge", "Ge", "Si", "Si", "Si", "Si", "Si", "Ge", "Ge", "Ge", "Ge", "Ge", "Si", "Si", "Si", "Si", "Si", "Ge", "Ge", "Ge", "Ge", "Ge", "Si", "Si", "Si", "Si", "Si", "Ge", "Ge", "Ge", "Ge", "Ge", "Si", "Si", "Si", "Si", "Si", "Ge", "Ge", "Ge", "Ge", "Ge", "Y", "Y", "Y", "Y", "Y", "Se", "Se", "Se", "Se", "Se", "Se", "Se", "Y", "Y", "Se", "Y", "Se", "Se", "Y", "Y", "Y", "Y", "Y", "Y", "Y", "Se", "Se", "Se", "Se", "Se"], "cartesian_positions_angstrom": [[3.531, 7.343, -16.498], [-5.083, 5.782, -16.496], [-4.698, 8.525, -16.408], [-5.49, 3.052, -16.445], [0.414, 5.013, -16.44], [-2.332, 5.42, -16.354], [-0.003, 2.262, -16.381], [-2.756, 2.686, -16.431], [-1.958, 8.165, -16.45], [0.79, 7.769, -16.297], [3.525, 7.25, -13.649], [-5.03, 5.747, -13.64], [0.516, 4.982, -13.532], [-2.758, 2.812, -13.509], [0.028, 2.184, -13.402], [-1.98, 8.266, -13.502], [0.742, 7.862, -12.828], [-2.216, 5.533, -12.501], [-4.619, 8.458, -12.477], [-5.488, 3.25, -12.03], [0.049, 1.297, -10.514], [-4.016, 5.901, -10.476], [-0.079, 6.601, -10.356], [-3.872, 10.336, -10.304], [-0.028, 9.226, -10.278], [-1.91, 1.821, -9.079], [-5.916, 5.81, -9.06], [1.919, 5.991, -9.049], [-2.038, 5.942, -9.061], [-1.966, 9.806, -8.911], [-1.909, 3.896, -7.75], [1.907, 3.926, -7.727], [-2.046, 7.824, -7.566], [-5.793, 3.935, -7.563], [1.972, 7.846, -7.536], [-0.033, 7.843, -6.227], [-3.832, 3.919, -6.246], [-4.005, 7.843, -6.238], [0.045, -0.006, -6.217], [-0.008, 3.923, -6.276], [-3.921, 1.96, -4.852], [-3.921, 5.881, -4.852], [-3.921, 9.802, -4.852], [0.0, 1.96, -4.852], [0.0, 5.881, -4.852], [1.96, 5.881, -3.465], [-1.96, 1.96, -3.465], [-1.96, 5.881, -3.465], [-1.96, 9.802, -3.465], [-5.881, 5.881, -3.465], [1.96, 7.841, -2.079], [-1.96, 3.921, -2.079], [-1.96, 7.841, -2.079], [-5.881, 3.921, -2.079], [1.96, 3.921, -2.079], [-3.921, 7.841, -0.693], [0.0, 0.0, -0.693], [0.0, 3.921, -0.693], [0.0, 7.841, -0.693], [-3.921, 3.921, -0.693], [-3.921, 9.802, 0.693], [0.0, 1.96, 0.693], [0.0, 5.881, 0.693], [-3.921, 1.96, 0.693], [-3.921, 5.881, 0.693], [-1.96, 5.881, 2.079], [-1.96, 9.802, 2.079], [-5.881, 5.881, 2.079], [1.96, 5.881, 2.079], [-1.96, 1.96, 2.079], [-1.96, 7.841, 3.465], [-5.881, 3.921, 3.465], [1.96, 3.921, 3.465], [1.96, 7.841, 3.465], [-1.96, 3.921, 3.465], [0.0, 3.921, 4.852], [0.0, 7.841, 4.852], [-3.921, 3.921, 4.852], [-3.921, 7.841, 4.852], [0.0, 0.0, 4.852], [-0.015, 5.886, 6.248], [-3.917, 1.964, 6.242], [-3.906, 5.873, 6.247], [-3.911, 9.794, 6.225], [-0.006, 1.966, 6.236], [1.971, 5.923, 7.594], [-5.881, 5.849, 7.609], [-1.961, 9.718, 7.625], [-1.958, 2.05, 7.638], [-1.963, 5.871, 7.679], [1.957, 3.933, 8.921], [1.95, 7.924, 8.944], [-5.864, 3.837, 8.953], [-1.966, 7.793, 9.118], [-1.932, 3.968, 9.149], [3.917, 7.836, 10.298], [-4.032, 7.802, 10.438], [-3.984, 3.841, 10.454], [0.074, 7.804, 10.441], [0.145, 3.971, 10.471], [0.58, 1.931, 11.67], [-4.453, 9.852, 11.69], [-4.638, 5.805, 11.749], [-0.02, 9.698, 11.863], [0.662, 5.934, 11.901], [2.627, 8.23, 13.416], [-2.574, 9.089, 13.859], [-3.573, 3.666, 13.875], [-5.903, 6.609, 14.232], [-0.222, 5.907, 14.795], [-6.303, 3.884, 14.889], [-0.858, 3.123, 14.886], [-3.022, 6.389, 14.94], [0.132, 8.692, 15.038], [2.553, 5.475, 15.021], [-5.804, 6.658, 17.663], [-0.297, 5.872, 17.775], [-6.196, 3.912, 17.838], [-0.724, 3.114, 17.8], [-3.455, 3.54, 17.784], [-3.047, 6.283, 17.852], [2.834, 8.222, 17.796], [-2.638, 9.011, 17.815], [0.102, 8.631, 17.899], [2.465, 5.478, 17.864], [-3.451, 3.536, 20.764], [-5.799, 6.663, 20.715], [-0.302, 5.884, 20.756], [-2.651, 9.031, 20.766], [2.839, 8.23, 20.747], [-3.052, 6.282, 20.764], [2.445, 5.486, 20.742], [0.092, 8.633, 20.781], [-6.185, 3.925, 20.749], [-0.703, 3.138, 20.71]]}}, {"contact_face": "(110)", "contact_strains_percent": [2.1, -3.7], "area_angstrom2": 92.2, "formula": "Ge54Se28Si48Y29", "electron_barrier_eV": 0.46, "hole_barrier_eV": 0.58, "interface_energy_J_per_m2": 0.58, "rough_electron_barriers_at_the_semiconductors_upper_and_lower_faces_from_the_field_in_its_middle_eV": [0.57, 0.34], "k_mesh": [4, 2, 1], "largest_force_eV_per_angstrom": 0.094, "relaxation_settled": true, "thickest_mixed_layer_angstrom": 0.0, "contact_atoms": 57, "contact_atoms_over_3.6_angstrom_from_the_semiconductors": 44, "structure_from_the_learned_potential": {"lattice_angstrom": [[7.841, 0.0, 0.0], [0.0, 11.762, 0.0], [3.919, 2.31, 39.424]], "species": ["Y", "Y", "Y", "Y", "Se", "Se", "Se", "Se", "Se", "Se", "Se", "Se", "Y", "Y", "Y", "Y", "Y", "Ge", "Ge", "Ge", "Ge", "Ge", "Ge", "Si", "Si", "Si", "Si", "Si", "Si", "Ge", "Ge", "Ge", "Ge", "Ge", "Ge", "Si", "Si", "Si", "Si", "Si", "Si", "Ge", "Ge", "Ge", "Ge", "Ge", "Ge", "Si", "Si", "Si", "Si", "Si", "Si", "Ge", "Ge", "Ge", "Ge", "Ge", "Ge", "Si", "Si", "Si", "Si", "Si", "Si", "Ge", "Ge", "Ge", "Ge", "Ge", "Ge", "Si", "Si", "Si", "Si", "Si", "Si", "Ge", "Ge", "Ge", "Ge", "Ge", "Ge", "Si", "Si", "Si", "Si", "Si", "Si", "Ge", "Ge", "Ge", "Ge", "Ge", "Ge", "Si", "Si", "Si", "Si", "Si", "Si", "Ge", "Ge", "Ge", "Ge", "Ge", "Ge", "Si", "Si", "Si", "Si", "Si", "Si", "Ge", "Ge", "Ge", "Ge", "Ge", "Ge", "Y", "Y", "Y", "Se", "Se", "Y", "Se", "Se", "Se", "Se", "Se", "Se", "Y", "Y", "Y", "Y", "Y", "Y", "Y", "Y", "Se", "Se", "Se", "Se", "Y", "Y", "Y", "Y", "Se", "Se", "Se", "Se", "Y", "Y", "Y", "Y", "Se", "Se", "Se", "Se"], "cartesian_positions_angstrom": [[3.918, 2.741, -14.941], [7.842, 2.738, -14.935], [7.84, 8.605, -14.797], [3.918, 8.607, -14.734], [7.839, 5.675, -14.814], [3.92, 5.691, -14.813], [3.916, 11.559, -14.554], [7.842, 11.571, -14.552], [5.874, 2.814, -12.998], [1.967, 2.816, -12.997], [1.922, 8.559, -12.729], [5.917, 8.56, -12.73], [5.843, 5.622, -12.584], [1.999, 5.624, -12.587], [5.84, 11.77, -12.246], [1.991, 11.777, -12.244], [7.839, 8.148, -10.634], [7.844, 5.207, -10.55], [3.922, 5.679, -10.549], [7.842, 1.666, -10.389], [3.918, 10.528, -10.358], [3.922, 1.408, -10.354], [7.84, 10.882, -10.225], [5.875, 5.8, -9.2], [1.97, 5.804, -9.196], [5.858, 9.995, -9.023], [1.981, 9.997, -9.02], [1.975, 1.864, -8.981], [5.87, 1.863, -8.98], [5.917, 7.837, -7.782], [1.93, 7.84, -7.778], [1.972, 3.91, -7.678], [5.872, 3.91, -7.677], [5.884, 0.03, -7.462], [1.954, 0.033, -7.461], [3.919, 0.001, -6.162], [3.921, 3.923, -6.265], [3.923, 7.845, -6.349], [-0.002, 0.0, -6.156], [0.001, 3.916, -6.279], [0.001, 7.847, -6.292], [3.921, 1.96, -4.852], [3.921, 5.881, -4.852], [3.921, 9.802, -4.852], [0.0, 1.96, -4.852], [0.0, 5.881, -4.852], [0.0, 9.802, -4.852], [5.881, 9.802, -3.465], [5.881, 1.96, -3.465], [5.881, 5.881, -3.465], [1.96, 9.802, -3.465], [1.96, 1.96, -3.465], [1.96, 5.881, -3.465], [5.881, 0.0, -2.079], [5.881, 3.921, -2.079], [5.881, 7.841, -2.079], [1.96, 0.0, -2.079], [1.96, 3.921, -2.079], [1.96, 7.841, -2.079], [0.0, 7.841, -0.693], [0.0, 0.0, -0.693], [0.0, 3.921, -0.693], [3.921, 7.841, -0.693], [3.921, 0.0, -0.693], [3.921, 3.921, -0.693], [0.0, 9.802, 0.693], [0.0, 1.96, 0.693], [0.0, 5.881, 0.693], [3.921, 9.802, 0.693], [3.921, 1.96, 0.693], [3.921, 5.881, 0.693], [1.96, 5.881, 2.079], [1.96, 9.802, 2.079], [1.96, 1.96, 2.079], [5.881, 5.881, 2.079], [5.881, 9.802, 2.079], [5.881, 1.96, 2.079], [1.96, 7.841, 3.465], [1.96, 0.0, 3.465], [1.96, 3.921, 3.465], [5.881, 7.841, 3.465], [5.881, 0.0, 3.465], [5.881, 3.921, 3.465], [3.921, 3.921, 4.852], [3.921, 7.841, 4.852], [3.921, 0.0, 4.852], [7.841, 3.921, 4.852], [7.841, 7.841, 4.852], [7.841, 0.0, 4.852], [3.949, 5.859, 6.22], [3.95, 9.824, 6.224], [3.946, 1.956, 6.29], [7.814, 5.859, 6.22], [7.812, 9.824, 6.225], [7.815, 1.956, 6.29], [1.961, 5.801, 7.528], [1.96, 9.887, 7.532], [1.959, 1.94, 7.647], [5.881, 5.809, 7.66], [5.88, 9.874, 7.67], [5.88, 1.949, 7.793], [1.961, 7.843, 8.691], [5.883, 7.836, 8.928], [1.959, 3.909, 9.0], [1.959, -0.013, 9.046], [5.878, 3.941, 9.228], [5.878, 11.735, 9.252], [3.815, 7.853, 10.165], [0.108, 7.859, 10.166], [3.798, 3.944, 10.557], [0.117, 3.948, 10.555], [0.105, 11.72, 10.6], [3.81, 11.716, 10.602], [3.34, 6.056, 11.709], [0.573, 6.061, 11.709], [0.488, 9.599, 11.78], [3.422, 9.593, 11.779], [0.431, 1.972, 11.931], [3.487, 1.967, 11.935], [5.867, 7.54, 12.427], [1.954, 7.912, 13.768], [5.875, 2.067, 13.922], [5.877, 4.965, 14.217], [5.88, 11.041, 14.302], [1.953, 2.051, 14.388], [1.955, 10.984, 14.443], [1.955, 4.881, 14.439], [0.007, 7.975, 16.134], [3.91, 7.975, 16.133], [4.009, 2.101, 16.353], [7.743, 2.102, 16.354], [7.792, 10.904, 16.309], [3.965, 10.902, 16.301], [3.961, 5.063, 16.284], [7.793, 5.063, 16.285], [1.957, 7.965, 18.31], [1.956, 2.096, 18.466], [5.879, 7.961, 18.294], [5.878, 2.093, 18.541], [5.877, 5.034, 18.373], [5.872, 10.905, 18.432], [1.958, 5.033, 18.342], [1.964, 10.912, 18.401], [7.844, 5.033, 20.417], [7.846, 10.928, 20.51], [3.914, 5.034, 20.417], [3.911, 10.928, 20.536], [3.899, 2.099, 20.555], [3.923, 7.987, 20.385], [7.856, 2.098, 20.558], [7.834, 7.986, 20.387], [5.876, 2.093, 22.618], [5.878, 7.993, 22.457], [1.961, 2.09, 22.634], [1.96, 7.993, 22.451], [1.936, 10.926, 22.604], [1.959, 5.04, 22.458], [5.899, 10.926, 22.599], [5.878, 5.04, 22.454]]}, "structure_relaxed_in_r2scan": {"lattice_angstrom": [[7.841, 0.0, 0.0], [0.0, 11.762, 0.0], [3.921, 2.302, 39.487]], "species": ["Y", "Y", "Y", "Y", "Se", "Se", "Se", "Se", "Se", "Se", "Se", "Se", "Y", "Y", "Y", "Y", "Y", "Ge", "Ge", "Ge", "Ge", "Ge", "Ge", "Si", "Si", "Si", "Si", "Si", "Si", "Ge", "Ge", "Ge", "Ge", "Ge", "Ge", "Si", "Si", "Si", "Si", "Si", "Si", "Ge", "Ge", "Ge", "Ge", "Ge", "Ge", "Si", "Si", "Si", "Si", "Si", "Si", "Ge", "Ge", "Ge", "Ge", "Ge", "Ge", "Si", "Si", "Si", "Si", "Si", "Si", "Ge", "Ge", "Ge", "Ge", "Ge", "Ge", "Si", "Si", "Si", "Si", "Si", "Si", "Ge", "Ge", "Ge", "Ge", "Ge", "Ge", "Si", "Si", "Si", "Si", "Si", "Si", "Ge", "Ge", "Ge", "Ge", "Ge", "Ge", "Si", "Si", "Si", "Si", "Si", "Si", "Ge", "Ge", "Ge", "Ge", "Ge", "Ge", "Si", "Si", "Si", "Si", "Si", "Si", "Ge", "Ge", "Ge", "Ge", "Ge", "Ge", "Y", "Y", "Y", "Se", "Se", "Y", "Se", "Se", "Se", "Se", "Se", "Se", "Y", "Y", "Y", "Y", "Y", "Y", "Y", "Y", "Se", "Se", "Se", "Se", "Y", "Y", "Y", "Y", "Se", "Se", "Se", "Se", "Y", "Y", "Y", "Y", "Se", "Se", "Se", "Se"], "cartesian_positions_angstrom": [[3.918, 2.748, -14.918], [7.841, 2.73, -14.906], [7.84, 8.588, -14.817], [3.921, 8.586, -14.777], [7.841, 5.646, -14.808], [3.92, 5.66, -14.805], [3.917, 11.557, -14.582], [7.842, 11.555, -14.573], [5.873, 2.773, -12.984], [1.967, 2.771, -12.984], [1.936, 8.54, -12.725], [5.905, 8.541, -12.724], [5.838, 5.591, -12.586], [2.003, 5.59, -12.585], [5.846, 11.727, -12.266], [1.993, 11.724, -12.264], [7.841, 8.148, -10.686], [7.841, 5.185, -10.54], [3.92, 5.507, -10.537], [7.841, 1.579, -10.376], [3.92, 10.484, -10.367], [3.921, 1.378, -10.363], [7.841, 10.837, -10.177], [5.878, 5.801, -9.207], [1.963, 5.801, -9.208], [5.838, 9.99, -8.985], [2.002, 9.99, -8.985], [1.981, 1.885, -9.0], [5.861, 1.884, -9.001], [5.909, 7.837, -7.774], [1.932, 7.837, -7.774], [1.962, 3.918, -7.678], [5.879, 3.917, -7.679], [5.88, 0.058, -7.476], [1.961, 0.058, -7.476], [3.921, 0.004, -6.159], [3.921, 3.923, -6.268], [3.921, 7.844, -6.333], [-0.0, 0.002, -6.159], [-0.0, 3.913, -6.269], [-0.0, 7.848, -6.292], [3.921, 1.96, -4.852], [3.921, 5.881, -4.852], [3.921, 9.802, -4.852], [0.0, 1.96, -4.852], [0.0, 5.881, -4.852], [0.0, 9.802, -4.852], [5.881, 9.802, -3.465], [5.881, 1.96, -3.465], [5.881, 5.881, -3.465], [1.96, 9.802, -3.465], [1.96, 1.96, -3.465], [1.96, 5.881, -3.465], [5.881, 0.0, -2.079], [5.881, 3.921, -2.079], [5.881, 7.841, -2.079], [1.96, 0.0, -2.079], [1.96, 3.921, -2.079], [1.96, 7.841, -2.079], [0.0, 7.841, -0.693], [0.0, 0.0, -0.693], [0.0, 3.921, -0.693], [3.921, 7.841, -0.693], [3.921, 0.0, -0.693], [3.921, 3.921, -0.693], [0.0, 9.802, 0.693], [0.0, 1.96, 0.693], [0.0, 5.881, 0.693], [3.921, 9.802, 0.693], [3.921, 1.96, 0.693], [3.921, 5.881, 0.693], [1.96, 5.881, 2.079], [1.96, 9.802, 2.079], [1.96, 1.96, 2.079], [5.881, 5.881, 2.079], [5.881, 9.802, 2.079], [5.881, 1.96, 2.079], [1.96, 7.841, 3.465], [1.96, 0.0, 3.465], [1.96, 3.921, 3.465], [5.881, 7.841, 3.465], [5.881, 0.0, 3.465], [5.881, 3.921, 3.465], [3.921, 3.921, 4.852], [3.921, 7.841, 4.852], [3.921, 0.0, 4.852], [7.841, 3.921, 4.852], [7.841, 7.841, 4.852], [7.841, 0.0, 4.852], [3.954, 5.861, 6.214], [3.953, 9.823, 6.221], [3.951, 1.956, 6.286], [7.808, 5.861, 6.214], [7.81, 9.823, 6.221], [7.811, 1.956, 6.286], [1.961, 5.804, 7.504], [1.961, 9.871, 7.519], [1.96, 1.937, 7.632], [5.881, 5.814, 7.661], [5.881, 9.877, 7.671], [5.881, 1.952, 7.794], [1.961, 7.832, 8.691], [5.881, 7.842, 8.917], [1.96, 3.916, 8.968], [1.96, -0.023, 9.02], [5.881, 3.942, 9.227], [5.881, 11.739, 9.253], [3.816, 7.863, 10.162], [0.106, 7.863, 10.161], [3.784, 3.963, 10.531], [0.137, 3.963, 10.531], [0.124, 11.694, 10.58], [3.797, 11.694, 10.58], [3.304, 6.066, 11.717], [0.614, 6.066, 11.717], [0.521, 9.586, 11.798], [3.399, 9.586, 11.799], [0.487, 1.969, 11.901], [3.434, 1.968, 11.902], [5.879, 7.47, 12.399], [1.959, 7.894, 13.817], [5.879, 2.111, 14.036], [5.88, 4.993, 14.216], [5.882, 11.066, 14.319], [1.959, 2.093, 14.402], [1.957, 11.002, 14.451], [1.958, 4.907, 14.428], [0.008, 7.99, 16.163], [3.912, 7.99, 16.159], [3.993, 2.085, 16.358], [7.766, 2.085, 16.357], [7.8, 10.888, 16.304], [3.96, 10.887, 16.299], [3.961, 5.056, 16.316], [7.798, 5.056, 16.314], [1.962, 7.886, 18.322], [1.958, 2.186, 18.466], [5.878, 7.884, 18.312], [5.879, 2.199, 18.502], [5.88, 5.048, 18.379], [5.877, 10.919, 18.48], [1.959, 5.04, 18.342], [1.963, 10.92, 18.449], [7.848, 5.074, 20.377], [7.851, 10.932, 20.629], [3.911, 5.087, 20.375], [3.908, 10.926, 20.647], [3.91, 2.113, 20.595], [3.924, 8.005, 20.434], [7.849, 2.113, 20.593], [7.837, 8.002, 20.429], [5.878, 1.997, 22.687], [5.883, 8.058, 22.538], [1.96, 1.993, 22.701], [1.958, 8.06, 22.533], [1.946, 10.917, 22.662], [1.962, 5.02, 22.485], [5.894, 10.916, 22.651], [5.876, 5.026, 22.482]]}}], "notes_on_the_results": {"notes": ["a negative interface energy may mean that the two crystals gain by reacting, or may come from where a free chemical potential was put in its range. The barrier is that of the arrangements found, and another search could give a different one", "the search could add or remove atoms at the chemical potentials given, as if from a reservoir, and the interface energy includes what that gained; had the two crystals been their only source, with pure elements left over, the same cells would give 0.27 J/m², or less if those elements reacted in turn"]}, "run_times": ["structure search with the learned potential PET-MAD, 4 runs (116 to 159 atoms): 480 to 624 s each on 16 vCPUs (AMD EPYC, Intel Xeon).", "r²SCAN relaxation in our DFT code, 3 runs (116 to 159 atoms): 76 to 258 s each on 16 vCPUs (AMD EPYC, Intel Xeon).", "r²SCAN single point in our DFT code (116 atoms): 364 s on 16 vCPUs (AMD EPYC).", "r²SCAN single point in our DFT code, 2 runs (135 to 159 atoms): 186 to 268 s each on 16 vCPUs (AMD EPYC, Intel Xeon)."]}